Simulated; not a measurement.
{"formula": "NiSeO2", "space_group": "P1", "property": "magnetic ordering temperature, exchange couplings and magnons", "method": {"name": "r²SCAN+U (U = 2.4 eV on Ni) fit to collinear orders' energies, with a classical Monte Carlo", "program": "The DFT code and UppASD 6.0.2", "known_error": "On oxides and fluorides with a U it was mostly too low, and came within a quarter of the measured ordering temperature for 7 of 9 in our first test but only 1 of 11 in a second, where it gave 0.1 to 2 times the measured one, and it was far too high for a ferromagnetic iodide."}, "notes": ["These values belong to the calculated collinear order, which may well not be the real one, and another order would have others.", "The couplings are from the energies of collinear orders, with the relaxed crystal held. 30 runs were made, in cells of up to 32 atoms. The k-meshes have 20 to 90 points.", "The model leaves out anisotropy, which can hold a collinear order against a small gain.", "The Curie–Weiss temperature is much rougher than an ordering temperature, and can have the wrong sign where couplings compete.", "A coupling's neighbours are the number of such pairs that an atom of its first site has, on average.", "With the same couplings, quantum spins S would have mean-field and Curie–Weiss temperatures (S + 1)/S times as large as these classical ones.", "With a U the couplings and magnons may still be too strong. Classical spins order too low, which can hide that in the temperature.", "An element's sites are numbered as they come in the structure.", "The remaining notes are on the crystal's structure and ground state.", "In our tests on oxides of divalent Mn or Ni, the gap in r²SCAN with a U was mostly too narrow, by up to 1.8 eV.", "r²SCAN+U can choose the wrong magnetic order, or give one to a crystal that really has none."], "caution": "Some of these results are doubtful; see the notes after them.", "values": {"neel_temperature_K": null, "mean_field_temperature_K": null, "curie_weiss_temperature_K": -249, "model_keeps_the_order": false, "magnon_bandwidth_meV": null, "mean_spins_with_what_they_induce_μB": {"Ni1": 2.0, "Ni2": 2.0}, "chief_couplings": [{"pair": "Ni1–Ni1", "distance_Å": 3.55, "neighbours": 2, "spins": "opposed", "J_meV": -9.4}, {"pair": "Ni1–Ni1", "distance_Å": 5.46, "neighbours": 2, "spins": "opposed", "J_meV": -1.8}, {"pair": "Ni1–Ni1", "distance_Å": 6.22, "neighbours": 2, "spins": "parallel", "J_meV": 0.45}, {"pair": "Ni2–Ni2", "distance_Å": 3.55, "neighbours": 2, "spins": "opposed", "J_meV": -17.5}, {"pair": "Ni2–Ni2", "distance_Å": 5.46, "neighbours": 2, "spins": "opposed", "J_meV": 0.6}, {"pair": "Ni2–Ni2", "distance_Å": 6.22, "neighbours": 2, "spins": "parallel", "J_meV": -1.4}, {"pair": "Ni1–Ni2", "distance_Å": 3.56, "neighbours": 1, "spins": "opposed", "J_meV": -9.0}, {"pair": "Ni1–Ni2", "distance_Å": 3.82, "neighbours": 1, "spins": "parallel", "J_meV": -7.8}, {"pair": "Ni1–Ni2", "distance_Å": 3.9, "neighbours": 1, "spins": "opposed", "J_meV": -4.1}, {"pair": "Ni1–Ni2", "distance_Å": 4.65, "neighbours": 1, "spins": "parallel", "J_meV": -8.4}, {"pair": "Ni1–Ni2", "distance_Å": 5.12, "neighbours": 1, "spins": "opposed", "J_meV": -8.2}, {"pair": "Ni1–Ni2", "distance_Å": 5.12, "neighbours": 1, "spins": "parallel", "J_meV": -6.0}, {"pair": "Ni1–Ni2", "distance_Å": 5.39, "neighbours": 1, "spins": "parallel", "J_meV": 2.6}, {"pair": "Ni1–Ni2", "distance_Å": 5.43, "neighbours": 1, "spins": "parallel", "J_meV": 5.3}]}, "structure": {"cell": {"a": 3.551, "b": 5.458, "c": 7.013, "alpha": 82.56, "beta": 62.29, "gamma": 94.15}, "sites": [["Ni", "1a", 0, 0, 0], ["Ni", "1a", 0.5244, 0.3793, 0.4029], ["Se", "1a", 0.2404, 0.8917, 0.2679], ["Se", "1a", 0.8688, 0.4967, 0.859], ["O", "1a", 0.1924, 0.2857, 0.7199], ["O", "1a", 0.2106, 0.7567, 0.8008], ["O", "1a", 0.0571, 0.5617, 0.3913], ["O", "1a", 0.8372, 0.3341, 0.1015]], "relaxed_in": "r²SCAN+U (U = 2.4 eV on Ni)", "starting_structure": "a calculated one from the Alexandria database"}, "ground_state": {"method": "r²SCAN+U", "program": "dft", "energy_above_hull_meV_per_atom": 266, "magnetic_order": "antiferromagnetic"}, "notes_on_the_results": {"notes": ["They are fitted to E = −Σ J e·e over pairs of unit vectors, so a positive J favours parallel spins. There are 16 couplings, out to 6.2 Å, which take in those of longer bonds. Of the couplings, 2 are too small to tell from none, and taken as none. The fit misses the energies by 0.19 meV per spin, where those energies span 49 meV per spin.", "All of one atom's couplings add up to: Ni1 +30.2, Ni2 +38.0 meV. In such a sum each counts as positive where it favours this order. In the model, parallel spins lie 49 meV per spin above this order, with the structure held.", "Cooled in UppASD, the model ends in a spiral or canted state, 3.6 meV per spin below this order. That gain is 17.3% of the cooled state's energy. In that state the Ni1–Ni2 pairs at 3.82 Å that are parallel in this order have a mean cosine of −0.37, and the Ni1–Ni2 pairs at 4.65 Å that are parallel in this order have a mean cosine of −0.24.", "In a classical Monte Carlo (UppASD) the cooled state orders at 74 K, against 162 K in mean field. Since that state isn't the collinear order that was calculated, neither of its temperatures is given as a value.", "The remaining notes are on the crystal's structure and ground state.", "The crystal's relaxation moved far from the starting structure.", "Started from a learned potential's guess instead, DFT relaxes the crystal into another form, with space group P1 and 15.11 Å³ per atom, which is 7 meV per atom lower, and which the energy above the hull doesn't count."]}, "run_times": {"this_property": ["r²SCAN+U single point, 28 runs (spin-polarised): from 9 s (16 atoms, 48 k-points) to 45 s (32 atoms, 24 k-points) on 16 vCPUs (AMD EPYC), summing to 8.8 min.", "r²SCAN+U single point, 2 runs (8 atoms, 90 k-points, spin-polarised): 26 to 29 s each on 4 vCPUs (AMD EPYC).", "UppASD, classical Heisenberg Monte Carlo temperature scan with the model's ground state (4 spins and 28 couplings per cell, supercells of some thousands of spins): 1.9 min on 16 vCPUs (AMD EPYC).", "Together these used 2.9 vCPU-hours."]}}